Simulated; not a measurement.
{"formula": "LiN3·H2O", "space_group": "P6_3/mcm", "property": "refractive index and optical absorption", "method": {"name": "r²SCAN by independent particles, moved to HSE06's gap, without excitons, local fields, phonons or spin–orbit coupling", "program": "dft", "known_error": "In our tests on 54 crystals with direct gaps over 1.2 eV, it missed the refractive index measured below the gap by 3% on average, while Abbe numbers were about a quarter too high, and absorption near the edge was often only half the measured."}, "notes": ["Local fields, which are strong in a molecule or a molecular ion, would lower the index most along its bonds, and can halve the birefringence.", "The remaining notes are on the crystal's structure and ground state.", "r²SCAN makes azides too stable beside N₂. So an azide can seem stable though the real one would release energy by giving off N₂.", "The gap in r²SCAN is typically 20 to 30% too narrow, by our tests."], "values": {"refractive_index_at_long_wavelengths": 1.74, "electronic_permittivity": 3.04, "refractive_index_at_589_nm": 1.78, "refractive_index_at_589_nm_by_polarisation": {"across c": 1.93, "along c": 1.44}, "birefringence_at_long_wavelengths": 0.445, "birefringence_at_589_nm": 0.486, "abbe_number": 27, "onset_of_direct_absorption_at_1_per_μm_eV": 5.55, "onset_above_band_gap_eV": 0.54, "onset_of_direct_absorption_at_10_per_μm_eV": 5.6, "direct_absorption_at_589_nm_per_μm": 0, "efficiency_of_an_ideal_solar_cell_0.5_μm_thick_by_direct_absorption_percent": 0.0}, "structure": {"cell": {"a": 9.173, "c": 5.496}, "sites": [["Li", "2b", 0, 0, 0], ["Li", "4d", "1/3", "2/3", 0], ["O", "6g", 0.1782, 0, 0.25], ["N", "6g", 0.5952, 0, 0.25], ["N", "12j", 0.1475, 0.671, 0.25], ["H", "12j", 0.0987, 0.2908, 0.25]], "relaxed_in": "r²SCAN", "starting_structure": "a measured one from the Crystallography Open Database"}, "ground_state": {"method": "r²SCAN", "program": "dft", "energy_above_hull_meV_per_atom": 230, "magnetic_order": "none"}, "notes_on_the_results": {"notes": ["Every transition is moved up by 0.87 eV, which makes the least direct gap 5.01 eV, as in HSE06. That is also its band gap.", "The transition across r²SCAN's least direct gap, at Γ, is forbidden or nearly so: its Kane energy 2|p|²/m is under 0.01 eV. The first transition at that point whose mean Kane energy is 1 eV or more lies 1.06 eV higher.", "Direct absorption that is under 1 per μm, but can still matter in a thick piece, begins at the least direct gap of 5.01 eV.", "Some polarisation reaches 1 per μm at 5.55 eV, and at 5.89 eV all of them do, a spread of 0.34 eV. By axis, it is first reached at 5.55 eV across c and 5.89 eV along c.", "Up to 12 eV, the mean ε₂, smoothed, has peaks of 9.1 at 6.9 eV and 0.98 at 10.2 eV.", "The onsets share the error of HSE06's gap. In our tests on crystals other than halides to which it gave 4 to 6 eV, HSE06 missed 14 measured band gaps by 0.4 eV on average, nearly always too narrow, and 28 edges of absorption by as much, either way."]}, "run_times": {"this_property": ["HSE06 single point with band energies (42 atoms, 16 k-points, bands at 2 k-points): 36 s on 16 vCPUs (AMD EPYC).", "r²SCAN single point with independent-particle optics, 2 runs (42 atoms, 45 k-points): 18 s (1 k-point for the optics, 63 empty bands) and 8.6 min (99 empty bands) on 4 vCPUs (AMD EPYC).", "Together these used 45 vCPU-minutes."]}}